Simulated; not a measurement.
{"formula": "C13H18ClNO", "space_group": "P-1", "property": "effective masses", "method": {"name": "r²SCAN+rVV10 without spin–orbit coupling or phonons, as the bare bands' conductivity masses, averaged over each edge's carriers at 300 K", "program": "The DFT code and BoltzTraP2 26.3.1"}, "notes": ["A carrier's mass is the harmonic mean over directions.", "The distance to the next band is the least at one k-point, among the states within 0.1 eV of the edge.", "A density-of-states mass gives the effective density of states at 300 K, and can lie under the conductivity mass where a band isn't parabolic.", "Values are capped at 50 mₑ. A heavier mass is only rough, and the interpolation's noise can make it far too light.", "Coordinates of k are in the reciprocal axes of the conventional cell.", "The remaining notes are on the crystal's structure and ground state.", "In a crystal of molecules, the gap in r²SCAN+rVV10 was typically 35 to 45% narrower than by G₀W₀ in our tests."], "caution": "Some of these results are doubtful; see the notes after them.", "structure": {"cell": {"a": 6.58, "b": 9.114, "c": 9.996, "alpha": 94.1, "beta": 97.48, "gamma": 93.25}, "sites": [["C", "2i", 0.0523, 0.0448, 0.2514], ["C", "2i", 0.0654, 0.3287, 0.9791], ["C", "2i", 0.109, 0.2808, 0.7356], ["C", "2i", 0.1274, 0.4159, 0.6796], ["C", "2i", 0.1733, 0.0014, 0.7388], ["C", "2i", 0.1971, 0.1543, 0.6853], ["C", "2i", 0.2387, 0.4315, 0.5724], ["C", "2i", 0.252, 0.8825, 0.6453], ["C", "2i", 0.2985, -0.0014, 0.8792], ["C", "2i", 0.2946, 0.3673, 0.0072], ["C", "2i", 0.3136, 0.1764, 0.58], ["C", "2i", 0.3343, 0.3107, 0.5239], ["C", "2i", 0.3839, 0.344, 0.1514], ["H", "2i", 0.0644, 0.1625, 0.2381], ["H", "2i", 0.0541, 0.5081, 0.7234], ["H", "2i", 0.1073, 0.9872, 0.1653], ["H", "2i", 0.1528, 0.0247, 0.3431], ["H", "2i", 0.2414, 0.0724, 0.9545], ["H", "2i", 0.1719, 0.877, 0.5418], ["H", "2i", 0.2506, 0.5361, 0.5278], ["H", "2i", 0.2251, 0.7759, 0.6855], ["H", "2i", 0.2863, 0.8871, 0.9123], ["H", "2i", 0.3011, 0.4028, 0.2238], ["H", "2i", 0.3099, 0.4843, 0.9889], ["H", "2i", 0.3762, 0.2272, 0.1694], ["H", "2i", 0.3764, 0.3084, 0.9343], ["H", "2i", 0.3898, 0.0849, 0.5388], ["H", "2i", 0.424, 0.3196, 0.4409], ["H", "2i", 0.4604, 0.0307, 0.8769], ["H", "2i", 0.4171, 0.8994, 0.6426], ["H", "2i", 0.4551, 0.6152, 0.8302], ["O", "2i", 0.049, 0.6564, 0.9348], ["N", "2i", 0.006, 0.7231, 0.1524], ["Cl", "2i", 0.2702, 0.7297, 0.1985]], "relaxed_in": "r²SCAN+rVV10", "starting_structure": "a measured one from the Crystallography Open Database"}, "values": {"electron_mass_mₑ": 5.2, "electron_masses_by_direction_mₑ": {"along a": 1.8, "at 4° from the normal to the ac plane": "over 50", "at 9° from c": "over 50"}, "electron_density_of_states_mass_mₑ": 8.8, "effective_density_of_conduction_states_at_300_K_per_cm3": 6.5e+20, "conduction_bottom_at": "zone-boundary point k = (0, 0.5, −0.5)", "distance_to_the_next_conduction_band_eV": 0.02, "hole_mass_mₑ": 32, "hole_masses_by_direction_mₑ": {"at 4° from the normal to the bc plane": 21, "at 4° from [01−1]": 31, "at 3° from [011]": "over 50"}, "hole_density_of_states_mass_mₑ": 15, "effective_density_of_valence_states_at_300_K_per_cm3": 1.5e+21, "valence_top_at": "near k = (−0.2, 0.4, 0.47)", "distance_to_the_next_valence_band_eV": 0.0}, "ground_state": {"method": "r²SCAN+rVV10", "program": "dft", "energy_above_hull_meV_per_atom": 194, "magnetic_order": "none"}, "notes_on_the_results": {"notes": ["Electrons, whose edge lies at the zone-boundary point k = (0, 0.5, −0.5): 1.75 mₑ along a, 200 at 4° from the normal to the ac plane and 300 at 9° from c, with a harmonic mean of 5.17. Their density-of-states mass, with all bands and valleys, is 8.78 mₑ. At the edge's own wavevector, the next band lies 0.04 eV higher. Among the states within 0.1 eV of the edge, that vertical distance falls to about 0.02 eV.", "Holes, whose edge lies at a point near k = (−0.2, 0.4, 0.47): 21.4 mₑ at 4° from the normal to the bc plane, 30.6 at 4° from [01−1] and 64 at 3° from [011], with a harmonic mean of 31.5. Their density-of-states mass, with all bands and valleys, is 15.0 mₑ. At the edge's own wavevector, the next band lies 0.09 eV lower. Among the states within 0.1 eV of the edge, that vertical distance falls to zero.", "HSE06 puts the conduction bottom at Γ, so the electrons' masses may differ from these.", "HSE06 puts the valence top at Γ, so the holes' masses may differ from these.", "The remaining notes are on the crystal's structure and ground state.", "Its volume ends 7% smaller than in the measured structure from which it began. The calculation leaves out thermal and zero-point expansion."], "on_the_method": {"known_error": "We have no test on crystals of molecules or on bands as narrow as its electrons' and holes', whose masses depend strongly on the functional, and whose real carriers often hop as small polarons."}}, "run_times": {"this_property": ["r²SCAN+rVV10 single point with band energies, 5 runs (68 atoms, 18 k-points): from 15 s (bands at 58 k-points) to 94 s (bands at 280 k-points) on 16 vCPUs, summing to 3.5 min.", "BoltzTraP2, band interpolation and Boltzmann transport (68 atoms, 8 bands, 298 irreducible k-points): 3 s on 4 vCPUs (AMD EPYC).", "Together these used 56 vCPU-minutes."]}}